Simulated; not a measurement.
{"formula": "CuAsF6", "space_group": "Fm-3m", "property": "electronic permittivity and Born charges", "method": {"name": "HSE06 perturbation theory, with the ions held, on the structure from r²SCAN", "program": "dft", "known_error": "In our tests of HSE06 on 19 crystals without moments, the electronic permittivity was typically 2% from the measured one, and at worst 35% too low."}, "notes": ["HSE06, or a U, can also open a gap in a crystal that is really a metal, and an insulator's response then doesn't apply to it.", "The indices and the reflectance, at normal incidence, hold well below the gap and above the vibrations, and the polarisability is by Clausius and Mossotti's relation.", "Tensors have x along a and y in the plane of a and b, and a Born tensor is that of the atom at its site's listed position, with a row for each direction of the field.", "The structure's stability wasn't tested in HSE06.", "The remaining notes are on the crystal's structure and ground state.", "r²SCAN puts Cu's and Ag's filled d levels too high, so such a compound's gap is typically 1 to 2 eV too narrow, and can close."], "caution": "Some of these results are doubtful; see the notes after them.", "structure": {"cell": {"a": 7.781}, "sites": [["Cu", "4a", 0, 0, 0], ["As", "4b", 0.5, 0.5, 0.5], ["F", "24e", 0.2717, 0, 0]], "relaxed_in": "r²SCAN", "starting_structure": "a calculated one from the Alexandria database"}, "values": {"electronic_permittivity": 3.08, "refractive_index": 1.76, "principal_refractive_indices": [1.756, 1.756, 1.756], "birefringence": 0.0, "reflectance_below_the_gap": 0.075, "electronic_polarisability_Å3_per_formula_unit": 11.5, "electronic_permittivity_tensor": [[3.08, 0, 0], [0, 3.08, 0], [0, 0, 3.08]], "born_charges_e": [{"site": "Cu", "mean": 1.08}, {"site": "As", "mean": 3.99}, {"site": "F", "mean": -0.84, "tensor": [[-1.15, 0, 0], [0, -0.69, 0], [0, 0, -0.69]]}]}, "ground_state": {"method": "r²SCAN", "program": "dft", "energy_above_hull_meV_per_atom": 104, "magnetic_order": "none"}, "notes_on_the_results": {"notes": ["The crystal has no gap in r²SCAN, and a separate run found one of 1.02 eV in HSE06.", "Where the gap without exact exchange is narrow or closed, as it is here, HSE06's electronic permittivity can be far off."]}, "run_times": {"this_property": ["HSE06 single point (8 atoms, 4×4×4 k-mesh): 5 s on 16 vCPUs (AMD EPYC).", "HSE06 DFPT permittivity and Born charges with their ground state (8 atoms, 4×4×4 k-mesh, 4×4×4 k-mesh for the field's response in a reduced basis, 8×8×8 k-mesh for the sum of the electric susceptibility, 3×3×3 k-mesh for the exact exchange in that response): 3.3 min on 16 vCPUs (Intel Xeon).", "Together these used 54 vCPU-minutes."]}}